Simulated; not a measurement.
{"material": "amorphous Ge₃₅Te₆₅", "nominal_atomic_percent": {"Ge": 35.0, "Te": 65.0}, "how_its_cells_were_made": "A learned potential (a NEP) cooled 6 melts of about 100 atoms (starting temperature 1200 K) at 0.7 to 6.3 K/ps, under 0.3 GPa, and another, PET-MAD, annealed them. VASP, in r²SCAN+rVV10 without spin, then relaxed each glass's atoms and volume at 0 K. The melts were cooled under a load, which was chosen to bring six trial glasses near their measured densities. So fast a quench leaves more disorder than a real glass has, and the composition may really crystallise or unmix.", "cell": "Number 3 of 6. One cell's values scatter about the glass's.", "atoms_in_the_cell": {"Ge": 35, "Te": 65}, "structure": {"method": "A learned potential's quench, last relaxed in r²SCAN+rVV10 by our DFT code.", "cubic_cell_side_angstrom": 14.982, "positions_angstrom": {"Ge": [[7.81, 1.23, 6.11], [7.55, 13.22, 9.06], [9.16, 7.61, 7.44], [10.62, 10.9, 7.59], [6.72, 4.9, 7.12], [4.89, 0.05, 14.03], [7.27, 10.61, 14.52], [2.82, 5.86, 8.27], [14.68, 3.15, 0.96], [13.97, 1.01, 4.1], [12.59, 4.05, 10.27], [2.42, 2.17, 3.62], [0.46, 5.26, 7.69], [13.8, 0.62, 10.24], [11.93, 12.58, 8.91], [13.72, 12.33, 3.62], [5.68, 12.57, 7.56], [6.38, 12.82, 11.46], [4.45, 7.96, 13.7], [8.96, 1.44, 2.04], [10.32, 5.78, 13.26], [11.83, 13.43, 12.58], [0.3, 8.7, 14.97], [3.88, 6.14, 12.09], [0.04, 2.79, 7.74], [0.49, 12.38, 10.57], [2.58, 9.63, 6.22], [7.59, 6.99, 0.93], [5.86, 8.42, 7.35], [12.72, 8.97, 14.88], [5.33, 0.92, 5.61], [11.04, 2.29, 13.53], [8.32, 14.97, 14.24], [5.75, 0.34, 1.47], [2.01, 3.23, 14.83]], "Te": [[2.95, 12.92, 10.38], [6.71, 2.79, 1.25], [10.38, 6.56, 4.15], [8.89, 9.25, 1.13], [11.56, 8.54, 8.15], [0.53, 0.7, 1.98], [8.83, 1.73, 12.21], [7.87, 2.68, 8.26], [7.17, 6.94, 9.17], [7.74, 5.78, 13.62], [14.52, 13.96, 12.43], [5.45, 4.23, 11.36], [2.25, 11.44, 2.36], [4.54, 3.39, 5.44], [4.14, 14.8, 3.47], [14.09, 6.11, 9.76], [11.65, 11.31, 0.41], [4.06, 14.67, 7.58], [1.15, 12.5, 4.67], [5.96, 0.49, 11.63], [1.24, 1.97, 9.85], [11.28, 4.3, 0.19], [14.66, 6.15, 14.74], [0.35, 4.43, 3.28], [4.2, 12.53, 13.56], [2.86, 7.61, 10.18], [0.26, 8.94, 7.65], [10.17, 4.86, 10.77], [7.87, 14.04, 2.33], [12.11, 14.19, 4.51], [11.95, 11.07, 11.12], [5.3, 11.52, 0.98], [3.75, 3.75, 1.68], [0.78, 0.96, 6.03], [12.44, 2.5, 8.16], [2.44, 0.89, 13.8], [7.55, 8.51, 5.4], [5.02, 7.38, 1.18], [5.14, 10.03, 4.29], [4.32, 10.4, 8.39], [1.08, 8.94, 2.52], [10.89, 0.32, 0.35], [8.6, 12.44, 13.08], [1.68, 4.92, 12.79], [9.59, 2.33, 4.45], [10.76, 14.52, 10.25], [12.67, 10.05, 4.3], [11.48, 8.04, 12.74], [12.76, 7.16, 1.75], [2.31, 9.5, 13.43], [14.5, 10.04, 11.3], [9.94, 5.25, 6.54], [8.52, 10.75, 9.1], [6.64, 12.2, 5.18], [3.85, 7.07, 6.15], [14.39, 13.1, 8.28], [13.43, 2.51, 12.31], [10.27, 11.14, 4.99], [8.98, 14.04, 6.88], [14.9, 6.95, 5.75], [8.19, 5.33, 2.89], [6.32, 9.32, 12.45], [4.52, 3.83, 8.61], [14.02, 12.52, 0.98], [12.89, 3.38, 4.15]]}}, "density": {"method": "The volume that VASP's r²SCAN+rVV10 gave after the learned potential's quench.", "known_error": "It was about 4% under the measured density in 32 chalcogenide glasses and films.", "g_per_cm3": 5.35}, "thermal_conductivity": {"method": "Calculated by the harmonic theory of Allen and Feldman, in r²SCAN+rVV10 without spin, by our plane-wave PAW DFT code. That relaxed the cell's atoms again at its volume, to 0.003 eV/Å, and found its force constants by perturbation theory, at 300 eV and Γ. They were interpolated to 4×4×4 wavevectors. The long-ranged forces of the Born charges are left out in this cell, and the levels there are smeared by 0.05 eV. A mode's diffusivity sums its couplings to the others by the heat flux, and we gave that sum's delta function a Gaussian's standard deviation of 0.29 meV, which is four spacings of the lower half of the modes. The modes have Bose–Einstein statistics, and the structure is frozen at every temperature. Anharmonicity, the long free paths of sound waves, any electrons' heat and a film's interfaces are left out.", "known_error": "It usually reads low, and it failed its check on changes. For about 35 chalcogenide glasses and films at room temperature, it gave a median of about 0.75 of the measured value, and 0.6 to 1.15 for eight in ten. Most bulk selenides read about 0.7, as did Ge₂Sb₂Te₅, the best-measured film, while one laboratory's films and two Te-rich glasses mostly read high. It followed the changes among bulk Ge–Ga–Se glasses, but among like tellurides it did worse than assuming none. Other temperatures are unchecked, and many such glasses soften or crystallise below 600 K.", "at_300_k_w_per_m_k": 0.134, "along_x_y_and_z_at_300_k_w_per_m_k": [0.125, 0.157, 0.119], "by_temperature_w_per_m_k": {"100 K": 0.126, "150 K": 0.13, "200 K": 0.132, "250 K": 0.133, "300 K": 0.134, "400 K": 0.134, "500 K": 0.134, "600 K": 0.135}, "notes_on_the_results": {"cautions": ["Its response to a field was very uneven, or off by over 10% by the program's estimate, so it was run again without the field."]}}, "notes_on_the_results": {"remarks": ["2 of the 6 melts showed Bragg peaks at first, and ended amorphous only when cooled again, faster."]}, "run_times": ["r²SCAN+rVV10 relaxation, perturbation theory with a field and Allen–Feldman sums in our DFT code (100 atoms): 3,020 s on 16 vCPUs (AMD EPYC).", "r²SCAN+rVV10 relaxation, perturbation theory and Allen–Feldman sums in our DFT code (100 atoms): 3,862 s on 16 vCPUs (AMD EPYC)."]}